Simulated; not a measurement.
{"formula": "Cu2SnS3", "space_group": "Cc", "property": "relaxed structure and ground state", "method": {"name": "PBEsol", "program": "VASP 6.6.1", "in_general": "The crystal is relaxed with density functional theory in VASP, a plane-wave PAW code, using PBEsol, a GGA functional, with spin. DFT starts from a learned potential's guess (PET-MAD or PET-OMat) where that lies near the starting structure, and from the starting structure too where the guess goes far. A few collinear magnetic orders are tried wherever a moment survives, and the relaxation keeps the starting symmetry unless such an order lowers it. All this is at 0 K, for perfectly ordered crystals, without zero-point energy, spin–orbit coupling, a Hubbard U or long-range dispersion forces. VASP gives the energies, forces and stresses, and our own optimiser moves the atoms and the cell, with the stress corrected for the finite cutoff."}, "values": {"volume_Å3_per_atom": 19.55, "density_g_per_cm3": 4.84, "formation_energy_eV_per_atom": -0.356, "band_gap_eV": 0.0, "magnetic_order": "none"}, "structure": {"cell": {"a": 6.595, "b": 11.418, "c": 6.618, "beta": 109.66}, "sites": [["Cu", "4a", 0, 0.0815, 0], ["Cu", "4a", 0.01, 0.2481, 0.4997], ["Sn", "4a", 0.0209, 0.4071, 0.0177], ["S", "4a", 0.3683, 0.0925, 0.1147], ["S", "4a", 0.3743, 0.2628, 0.6368], ["S", "4a", 0.4102, 0.4154, 0.1368]], "relaxed_in": "PBEsol", "starting_structure": "a measured one from the Crystallography Open Database", "before_relaxation": {"space_group": "Cc", "cell": {"a": 6.656, "b": 11.525, "c": 6.658, "beta": 109.51}, "sites": [["Cu", "4a", 0, 0.0832, 0], ["Cu", "4a", 0.0045, 0.2475, 0.4996], ["Sn", "4a", 0.007, 0.4147, 0.0023], ["S", "4a", 0.3563, 0.0905, 0.0967], ["S", "4a", 0.3751, 0.2679, 0.6327], ["S", "4a", 0.4043, 0.4104, 0.1094]]}}, "measured": ["Measured at an unlisted temperature: a = 6.656 Å, b = 11.525 Å, c = 6.658 Å and β = 109.51° (Kumar et al., Journal of Materials Chemistry A, 2021; COD 7246217). The relaxed volume is 2.5% smaller. In the measured cell, the relaxed fractional coordinates put every atom within 0.13 Å of its measured place."], "notes_on_the_results": {"notes": ["Relaxed Cu₂SnS₃: space group Cc, 12 atoms in the primitive cell, 19.55 Å³ per atom, 4.84 g/cm³", "Neighbours: Cu1 has 4 S (3 at 2.27 and 1 at 2.29 Å) [CuS₄ tetrahedron, angles 103 to 115°]. Cu2 has 4 S (3 at 2.27 and 1 at 2.29 Å) [CuS₄ tetrahedron, angles 108 to 115°]. Sn has 4 S (2 at 2.42, 1 at 2.51 and 1 at 2.52 Å) [SnS₄ tetrahedron, angles 103 to 115°]. S1 has 2 Cu at 2.29 Å and 2 Sn at 2.51 and 2.52 Å. S2 has 3 Cu at 2.27 Å and 1 Sn at 2.42 Å. S3 has 3 Cu at 2.27 Å and 1 Sn at 2.42 Å. The shortest Cu–Sn distance is 3.66 Å, Cu–Cu 3.76 Å and Sn–Sn 3.93 Å.", "Formation energy: −0.356 eV per atom, from fcc Cu (space group Fm-3m), white Sn (space group I4_1/amd; PBEsol puts this form 30 meV per atom lower than grey Sn) and orthorhombic S₈ (space group Fddd).", "Magnetism: no moments. No lower state came from starting with parallel spins.", "Band gap (PBEsol): none, or under 0.05 eV, as the valence and conduction bands touch or nearly do. They are at most 0.02 eV apart, and the search goes no further. The density of states at the Fermi level, averaged over about 0.1 eV, is under 0.02 per eV per atom."]}, "run_times": {"this_calculation": ["VASP, PBEsol single point, 4 runs (12 atoms): from 50 s (96 k-points, light settings) to 2.8 min (6×6×6 k-mesh) on 16 vCPUs (AMD EPYC), summing to 6.4 min.", "The learned potential PET-OMat, finite-difference Hessian to precondition DFT's relaxation (12 atoms): 12 s on 4 vCPUs (AMD EPYC).", "VASP, PBEsol relaxation (12 atoms, 84 k-points, 4 steps): 3.3 min on 16 vCPUs (AMD EPYC).", "VASP, PBEsol single point with band energies (12 atoms, 192 k-points, bands at 777 k-points): 11 min on 16 vCPUs (Intel Xeon).", "Together these used 5.5 vCPU-hours."]}}